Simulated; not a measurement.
{"formula": "LiNbF6", "space_group": "R-3", "property": "large polarons", "method": {"name": "r²SCAN, by Fröhlich's model and Feynman's solution of it, from the band masses, the Born charges and the vibrations at Γ", "program": "dft", "known_error": "In our tests on six simple semiconductors and halides, the electrons' coupling lay within 20% of the value that follows from measurements in five (listed by Devreese, arXiv:cond-mat/0004497) and was half of it in CuCl (whose measured phonon we took from memory), and holes, edges of d or f bands and compounds of Pb, Bi or Po weren't tested."}, "notes": ["Masses are in electron masses, at the polar phonons' energy from each band edge, and α is the Fröhlich coupling. The model leaves out short-range forces, which can trap a carrier whatever its α.", "Here k is in the reciprocal vectors of the cell that is given.", "The remaining notes are on the crystal's structure and ground state.", "The gap of a halide in r²SCAN is typically 25 to 35% too narrow, by our tests."], "caution": "Some of these results are doubtful; see the notes after them.", "values": {"electron_frohlich_coupling": null, "electron_polaron_binding_meV": null, "electron_polaron_mass_m_e": null, "hole_frohlich_coupling": 16.7, "hole_polaron_binding_meV": null, "hole_polaron_mass_m_e": null, "mean_longitudinal_polar_phonon_meV": 64}, "structure": {"cell": {"a": 5.203, "c": 13.611}, "sites": [["Li", "3a", 0, 0, 0], ["Nb", "3b", 0, 0, 0.5], ["F", "18f", 0.0091, 0.4027, 0.2475]], "relaxed_in": "r²SCAN", "starting_structure": "a calculated one from the Materials Project"}, "ground_state": {"method": "r²SCAN", "program": "dft", "energy_above_hull_meV_per_atom": 0, "magnetic_order": "none"}, "notes_on_the_results": {"notes": ["ε∞ is 2.20 and ε₀ is 6.49, and 1/ε∞ − 1/ε₀, as a mean over directions, is 0.300. The longitudinal polar modes that screen most lie between 31 and 89 meV.", "Electrons, at the zone-boundary point k = (0.5, 0, 0.5): the conductivity mass is 14, and α uses ⟨√m⟩² = 16. Summed over the polar modes, α is 17.79, and with a mean phonon of 64 meV the length √(ħ/2mω) is 1.9 Å. The polaron is bound by 2320 meV, and its mass is 40000. With the band's anisotropy, the coupling is taken to add to the polaron's mass as α = 20.19 would in a round band. By direction and band, the masses run from about 7.8 to 26 or more, so one mass stands for them only roughly. The polaron's binding and mass are unsure, since so strongly coupled a carrier may well trap itself and hop, which a large polaron's model doesn't describe. None of these numbers for the electrons counts as a value, since in r²SCAN another valley at Γ, or a flat stretch of the band, lies within 0.05 eV of their edge, and the model leaves that out.", "Holes, at Γ: the conductivity mass is 14, and α uses ⟨√m⟩² = 14, over 2 bands. Summed over the polar modes, α is 16.65, and with a mean phonon of 64 meV the length √(ħ/2mω) is 2.1 Å. The polaron is bound by 2060 meV, and its mass is 25000. The bands' mixing, which is left out, would make the polaron heavier. By direction and band, the masses run from about 8.2 to 39 or more, so one mass stands for them only roughly. The polaron's binding and mass count as no value, since so strongly coupled a carrier may well trap itself and hop, which a large polaron's model doesn't describe."]}, "run_times": {"this_property": ["r²SCAN DFPT Γ-point phonons, permittivity and Born charges with their ground state (8 atoms, 98 k-points, further k-points of its own for the field's response): 11 s on 16 vCPUs (AMD EPYC).", "r²SCAN single point with band energies, 5 runs (8 atoms, 98 k-points): from 5 s (bands at 18 k-points) to 12 s (bands at 189 k-points) on 4 vCPUs (AMD EPYC), summing to 40 s.", "Together these used 5.6 vCPU-minutes."]}}